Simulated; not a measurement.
{"material": "I4/mcm Zr₂Si(211) on P6/mmm YGa₂(11-20)", "family": "joints between two conductors", "design": {"substrate": "YGa2", "film": "Zr2Si", "fit": 1}, "method": "One abrupt interface between two stoichiometric slabs in vacuum, at 0 K, with the film strained to the substrate. Indices are on the axes of each space group's standard setting. Each crystal was relaxed beforehand in r²SCAN+rVV10 in VASP. The learned potential PET-MAD ranked its faces and endings, and with D3 chose the arrangement, and but for magnetic metals and some other magnets set the film's thinning and inner displacements and each slab's far face, which DFT holds as they are. r²SCAN+rVV10 in our DFT code (PAW, 480 eV, dipole correction) relaxed up to 6 Å on each side of the interface, and the same atoms of each slab alone, for up to three pairs of endings. The values are those of the pair with the highest work of separation less the cost of its two cuts, which is the potential's less what the bare slabs gain in DFT.", "check_against_measurements": {"summary": "The works were compared with published values for 30 pairs. The 6 pairs of solid elements, whose values rest on estimated surface energies, were 0.27 J/m² off (root mean square), but the 24 of a metal on a carbide, nitride or boride, mostly measured as liquid drops and then raised by 28% (the median by which the solid metals' calculated surface energies exceed their liquids' measured surface tensions), were 1.3 J/m² too high on average, and their differences hardly beat predicting none (1.15 against 1.26 J/m²). The work functions of 41 faces, nearly all of elements, were 0.31 eV off, and 0.11 eV too low on average. Works between other compounds, and the distance, are unchecked. About a fifth of the library was added after this comparison: most of its magnets, ordered alloys and semimetals, every crystal of over 24 atoms, and those with Pr, Nd or a noble gas.", "properties": {"work of separation": {"bar": "missed, with an error in a change of 1.18 J/m², against a bar of 0.45 and 1.44 for predicting no change", "least_change_taken_as_resolved": "1.45 J/m²"}, "contact potential": {"bar": "missed, with an error in a change of 0.41 eV, against a bar of 0.30 and 0.82 for predicting no change", "least_change_taken_as_resolved": "0.45 eV"}}}, "warnings": ["Nothing tests how far the two crystals would react in time, or whether this interface could be grown. Other faces, endings or oxygen contents can give very different values."], "substrate": {"formula": "YGa2", "space_group": "P6/mmm", "lattice_lengths_A": [4.164, 4.164, 4.111], "face": "(11-20)", "cells_in_the_ending": 1, "outer_planes_before_relaxing": "YGa₂, YGa₂ at 2.1 Å", "on_the_relaxed_bare_face": "each element's outermost atom lies at a depth of 0.0 Å for Ga and 0.2 Å for Y", "bare_work_function_eV": 4.44}, "film": {"formula": "Zr2Si", "space_group": "I4/mcm", "lattice_lengths_A": [6.619, 6.619, 5.284], "face": "(211)", "cells_in_the_ending": 1, "outer_planes_before_relaxing": "ZrSi, Zr₂ at 0.6 Å, ZrSi at 1.2 Å, ZrSi at 2.7 Å", "on_the_relaxed_bare_face": "each element's outermost atom lies at a depth of 0.0 Å for Si and 0.3 Å for Zr", "note": "The lattice lengths are the unstrained crystal's, and the bare levels the strained film's.", "bare_work_function_eV": 4.07}, "fit": "2 cells of Zr₂Si(211) on 3 of YGa₂(11-20), with [01-1] along [1-101], in 88.9 Å² and 114 atoms; the film is strained by +1.9% and −2.7% in the plane and +0.2% along its normal", "values": {"work_of_separation_J_per_m2": 2.88, "shortest_distance_across_A": 2.62, "contact_potential_eV": -0.37}, "standard_errors": {}, "definitions": {"work_of_separation_J_per_m2": "The energy to part the interface into two relaxed slabs, with the film still strained.", "shortest_distance_across_A": "The shortest distance between an atom of the substrate and one of the film.", "contact_potential_eV": "The film's work function less the substrate's, on the bare faces that join."}, "search": ["the learned potential PET-MAD, with D3's dispersion, relaxed 32 placings, and has a work of separation of 2.92 J/m² for this one", "YGa₂ ends, before relaxing and in one cell of its face, in YGa₂, YGa₂ at 2.1 Å", "Zr₂Si ends, before relaxing and in one cell of its face, in ZrSi, Zr₂ at 0.6 Å, ZrSi at 1.2 Å, ZrSi at 2.7 Å"], "other_endings": [], "bonding": "shortest distance across 2.62 Å (Si–Ga, the film's atom first); contacts within 1.17 times their covalent radii and 0.7 Å of both atoms' shortest: Si–Ga 3.4 per nm² at 2.62–2.65 Å, Zr–Ga 19.1 per nm² at 2.74–3.44 Å, Si–Y 2.2 per nm² at 2.82–2.96 Å, Zr–Y 4.5 per nm² at 2.93–3.46 Å", "structure": {"cell_A": [[4.111, 7.212, 0.0], [-8.221, 7.212, 0.0], [0.0, 0.0, 38.4]], "symbols": "Y Ga Ga Y Ga Ga Y Ga Ga Y Ga Ga Y Ga Ga Y Ga Ga Y Ga Ga Y Ga Ga Y Ga Ga Y Ga Ga Y Ga Ga Y Ga Ga Y Ga Ga Y Ga Ga Y Ga Ga Y Ga Ga Y Ga Ga Y Ga Ga Si Zr Zr Zr Zr Si Si Zr Zr Zr Zr Si Si Zr Zr Zr Zr Si Si Zr Zr Zr Zr Si Si Zr Zr Zr Zr Si Si Zr Zr Zr Zr Si Si Zr Zr Zr Zr Si Si Zr Zr Zr Zr Si Si Zr Zr Zr Zr Si Si Zr Zr Zr Zr Si", "substrate_atoms": 54, "positions_from_the_learned_potential_A": [[-4.11, 10.82, 7.5], [-2.06, 8.47, 7.21], [-6.17, 5.94, 7.21], [-8.22, 7.21, 9.48], [-2.06, 12.06, 9.47], [-2.06, 9.58, 9.47], [-4.11, 10.82, 11.58], [-2.05, 8.42, 11.6], [-6.17, 6.0, 11.6], [-8.21, 7.22, 13.69], [-2.04, 12.0, 13.67], [-2.07, 9.62, 13.69], [-4.12, 10.83, 15.86], [-2.02, 8.48, 15.8], [-6.15, 5.96, 15.76], [-4.14, 7.27, 17.42], [-2.04, 12.2, 18.11], [-2.19, 9.61, 18.13], [0.0, 3.6, 7.5], [-6.17, 8.47, 7.21], [2.05, 5.94, 7.21], [0.0, 7.21, 9.48], [2.05, 4.85, 9.47], [-6.17, 9.58, 9.47], [0.0, 3.6, 11.58], [-6.16, 8.42, 11.6], [2.06, 6.0, 11.6], [-0.01, 7.22, 13.71], [2.05, 4.78, 13.65], [-6.17, 9.62, 13.68], [0.01, 3.61, 15.94], [-6.19, 8.5, 15.78], [2.06, 6.0, 15.68], [-8.16, 7.18, 17.52], [2.12, 5.01, 17.91], [-5.93, 9.52, 18.38], [0.0, 10.82, 7.5], [2.05, 8.47, 7.21], [-2.06, 5.94, 7.21], [-4.11, 7.21, 9.48], [-2.06, 4.85, 9.47], [-2.06, 2.37, 9.47], [0.0, 10.82, 11.58], [2.06, 8.42, 11.6], [-2.06, 6.0, 11.6], [-4.11, 7.21, 13.69], [-2.03, 4.8, 13.69], [-2.07, 2.41, 13.7], [-0.01, 10.78, 15.84], [2.09, 8.46, 15.8], [-2.12, 5.93, 15.81], [-0.02, 7.05, 17.48], [-1.99, 4.85, 18.13], [-2.25, 2.04, 18.14], [-0.84, 3.3, 31.19], [-0.53, 7.99, 30.89], [-1.31, 11.43, 30.61], [-2.63, 5.48, 30.54], [0.7, 5.36, 30.17], [-3.01, 2.79, 30.02], [-1.12, 9.45, 28.66], [-0.75, 3.24, 28.4], [-1.55, 6.73, 28.09], [1.25, 8.01, 27.99], [-3.63, 4.26, 27.65], [0.82, 5.3, 27.37], [-1.36, 4.74, 26.08], [-1.0, 9.38, 25.84], [-1.8, 2.03, 25.5], [-3.11, 6.91, 25.38], [0.2, 6.78, 25.03], [-3.55, 4.2, 24.79], [-1.62, 10.87, 23.53], [-1.26, 4.67, 23.26], [-2.05, 8.15, 22.94], [0.74, 9.4, 22.84], [-4.13, 5.68, 22.45], [0.33, 6.67, 22.2], [-1.84, 6.19, 20.93], [-1.51, 10.8, 20.73], [-2.34, 3.47, 20.48], [0.45, 4.72, 20.11], [-0.35, 8.34, 20.11], [-4.02, 5.59, 19.67], [-4.95, 6.91, 31.19], [-4.64, 11.6, 30.89], [2.81, 7.83, 30.61], [-6.74, 9.08, 30.54], [-3.41, 8.97, 30.17], [-7.12, 6.4, 30.02], [2.99, 5.84, 28.66], [-4.86, 6.85, 28.4], [-5.66, 10.34, 28.09], [-2.86, 11.62, 27.99], [-7.74, 7.87, 27.65], [-3.29, 8.91, 27.37], [-5.47, 8.35, 26.08], [3.11, 5.77, 25.84], [-5.91, 5.64, 25.5], [1.0, 3.31, 25.38], [-3.91, 10.38, 25.03], [-7.66, 7.81, 24.79], [2.5, 7.24, 23.45], [-5.38, 8.26, 23.27], [2.06, 4.55, 22.89], [-3.37, 13.02, 22.76], [-0.05, 2.06, 22.44], [-3.8, 10.31, 22.25], [-5.98, 9.76, 21.0], [2.52, 7.17, 20.53], [-6.42, 7.04, 20.25], [-3.63, 8.36, 20.3], [-4.31, 11.63, 19.85], [-0.01, 2.0, 19.63]], "relaxed_positions_A": [[-4.11, 10.82, 7.5], [-2.06, 8.47, 7.21], [-6.17, 5.94, 7.21], [-8.22, 7.21, 9.48], [-2.06, 12.06, 9.47], [-2.06, 9.58, 9.47], [-4.11, 10.82, 11.58], [-2.05, 8.42, 11.6], [-6.17, 6.0, 11.6], [-8.22, 7.21, 13.69], [-2.04, 12.0, 13.67], [-2.08, 9.62, 13.69], [-4.11, 10.83, 15.86], [-2.0, 8.49, 15.8], [-6.14, 5.96, 15.76], [-4.14, 7.29, 17.41], [-2.06, 12.21, 18.12], [-2.11, 9.61, 18.16], [0.0, 3.6, 7.5], [-6.17, 8.47, 7.21], [2.05, 5.94, 7.21], [0.0, 7.21, 9.48], [2.05, 4.85, 9.47], [-6.17, 9.58, 9.47], [0.0, 3.6, 11.58], [-6.16, 8.42, 11.6], [2.06, 6.0, 11.6], [-0.01, 7.22, 13.69], [2.04, 4.78, 13.66], [-6.15, 9.63, 13.68], [-0.02, 3.6, 15.89], [-6.22, 8.51, 15.79], [2.04, 5.98, 15.7], [-8.19, 7.17, 17.52], [2.09, 4.97, 17.93], [-5.95, 9.52, 18.38], [0.0, 10.82, 7.5], [2.05, 8.47, 7.21], [-2.06, 5.94, 7.21], [-4.11, 7.21, 9.48], [-2.06, 4.85, 9.47], [-2.06, 2.37, 9.47], [0.0, 10.82, 11.58], [2.06, 8.42, 11.6], [-2.06, 6.0, 11.6], [-4.11, 7.21, 13.69], [-2.09, 4.79, 13.68], [-2.04, 2.41, 13.7], [-0.02, 10.79, 15.83], [2.04, 8.44, 15.8], [-2.12, 5.94, 15.79], [-0.05, 7.03, 17.53], [-2.02, 4.76, 18.08], [-2.26, 2.03, 18.15], [-0.75, 3.32, 31.22], [-0.45, 8.01, 30.91], [-1.22, 11.45, 30.63], [-2.54, 5.5, 30.56], [0.78, 5.38, 30.19], [-2.93, 2.81, 30.04], [-1.04, 9.47, 28.68], [-0.67, 3.26, 28.42], [-1.47, 6.75, 28.12], [1.33, 8.03, 28.02], [-3.55, 4.28, 27.67], [0.9, 5.32, 27.39], [-1.28, 4.76, 26.1], [-0.92, 9.39, 25.86], [-1.72, 2.05, 25.52], [-3.03, 6.93, 25.4], [0.28, 6.8, 25.05], [-3.47, 4.22, 24.81], [-1.55, 10.89, 23.54], [-1.19, 4.69, 23.28], [-1.98, 8.18, 22.96], [0.8, 9.42, 22.85], [-4.07, 5.68, 22.46], [0.38, 6.7, 22.25], [-1.79, 6.22, 20.96], [-1.49, 10.84, 20.74], [-2.26, 3.49, 20.49], [0.49, 4.72, 20.17], [-0.29, 8.35, 20.13], [-3.95, 5.61, 19.67], [-4.86, 6.93, 31.22], [-4.56, 11.62, 30.91], [2.89, 7.85, 30.63], [-6.66, 9.1, 30.56], [-3.33, 8.98, 30.19], [-7.04, 6.42, 30.04], [3.07, 5.86, 28.68], [-4.78, 6.86, 28.42], [-5.58, 10.36, 28.12], [-2.78, 11.64, 28.02], [-7.66, 7.88, 27.67], [-3.21, 8.92, 27.39], [-5.39, 8.37, 26.1], [3.19, 5.79, 25.86], [-5.83, 5.66, 25.52], [1.08, 3.33, 25.4], [-3.83, 10.4, 25.05], [-7.58, 7.82, 24.81], [2.56, 7.26, 23.49], [-5.31, 8.26, 23.28], [2.12, 4.56, 22.9], [-3.3, 13.03, 22.78], [0.02, 2.08, 22.46], [-3.75, 10.31, 22.26], [-5.94, 9.76, 21.02], [2.56, 7.15, 20.59], [-6.37, 7.04, 20.27], [-3.58, 8.36, 20.31], [-4.28, 11.65, 19.87], [0.03, 1.98, 19.67]], "largest_force_eV_per_A": 0.11}, "run_times": ["structure search with the learned potential PET-MAD and D3 (114 atoms): 154 s on 16 vCPUs (Intel Xeon).", "r²SCAN+rVV10 relaxation of a slab in our DFT code, 3 runs (54 to 114 atoms): 67 to 497 s each on 16 vCPUs (Intel Xeon).", "r²SCAN+rVV10 single point of a slab in our DFT code, 3 runs (54 to 114 atoms): 62 to 197 s each on 16 vCPUs (Intel Xeon)."]}